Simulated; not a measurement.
{"formula": "Mn3Al9Si", "space_group": "P6_3/mmc", "property": "magnetocrystalline anisotropy and orbital moments", "method": {"name": "r²SCAN with spin–orbit coupling, in the projected form, by second variation, summed by tetrahedra, without the spins' canting", "program": "dft", "known_error": "On 20 ferromagnetic metals in our tests, given their measured structures and orders, it had the measured easy direction for 16 and the anisotropy constant within a factor of two for 10, but another order can reverse its sign. r²SCAN has no unique form for spins that can tilt. On 60 random magnets with small cells, in the DFT code but with smearing, older PAW data and coarser k-meshes, the spin–orbit part in its multicollinear form, which we trust less, differed from the projected form's by a median of 21%, and had the other sign for 6."}, "notes": ["The anisotropy is for 0 K, and includes the dipolar energy. We haven't tested the orbital moments against measurements.", "An element's sites are numbered as they come in the structure.", "The remaining notes are on the crystal's structure and ground state.", "r²SCAN can give a metal moments that are too large, or that the real one lacks, and can choose the wrong order."], "structure": {"cell": {"a": 7.467, "c": 7.682}, "sites": [["Mn", "6h", 0.1166, 0.2332, 0.25], ["Al", "6h", 0.4573, 0.9146, 0.25], ["Al", "12k", 0.2025, 0.405, 0.5619], ["Si", "2a", 0, 0, 0]], "relaxed_in": "r²SCAN", "starting_structure": "a calculated one from the Materials Project"}, "values": {"anisotropy_constant_MJ_per_m3": -0.22, "anisotropy_energy_meV_per_magnetic_atom": -0.084, "easy_plane_at_right_angles_to": "c", "direction_is_clear_of_the_k_point_error": true, "field_that_turns_it_out_of_the_plane_T": 1.6, "spin_magnetisation_T": 0.33, "orbital_moments_μB": {"spins along c": {"Mn": 0.017}, "spins along a": {"Mn": 0.021}}}, "ground_state": {"method": "r²SCAN", "program": "dft", "energy_above_hull_meV_per_atom": 0, "magnetic_order": "ferromagnetic"}, "notes_on_the_results": {"notes": ["Spin–orbit coupling is added to the collinear state by second variation. In r²SCAN the spin moments within atomic spheres are Mn 1.95, Al1 −0.05, Al2 −0.05, Si −0.06 μB.", "The spins lie in the plane at right angles to c. Along c they cost 0.084 meV per magnetic atom more, so K = −0.218 MJ/m³, to within about 0.008 from the k-points and how they are summed.", "In meV per magnetic atom, the energy along a less that along c is made of −0.072 from spin–orbit coupling in second variation with smearing, −0.006 from removing the smearing and −0.006 from the dipolar fields between the atoms (without a sample's shape). Half the change in each element's spin–orbit energy is Mn −0.063, Al −0.005, Si −0.003. That splits what two elements cause together equally between them, and would add up to the first part if second order were exact.", "Orbital moments are means over a site's atoms, projected on orthogonalised (Löwdin) atomic orbitals, in second variation, and positive where parallel to the atom's spin.", "As a magnet it has no easy axis, and so no magnetic hardness.", "The dipolar part is summed over the spin density of the run without spin–orbit coupling. It leaves out each atom's field on itself, taking an atom to be all the points that lie nearest to it. With touching spheres as the atoms, it would be −0.005 meV per magnetic atom, in place of −0.006.", "In its projected form, r²SCAN sees the spin density only along the direction that is being tested, so a tilt of the spins away from that direction has no exchange field. Symmetry lets the spins cant when they lie along some of these directions. The projected form leaves out the energy of that canting, which can exceed the whole anisotropy, and reverse its sign.", "The finest k-mesh has 1,000 points. The directions' energies are summed on it by tetrahedra, which have no smearing but converge more slowly with the k-mesh. The density, the spin and orbital moments and the elements' shares have a Gaussian smearing of 0.1 eV. The PAW data and the cutoff, of 528 eV, are the defaults of the DFT code."]}, "run_times": {"this_property": ["r²SCAN single point (26 atoms, 5×5×5 k-mesh, spin-polarised): 38 s on 4 vCPUs (Intel Xeon).", "NumPy and SciPy, dipolar sum over the spin density: 25 s on 4 vCPUs (Intel Xeon).", "r²SCAN single point with force-theorem magnetic anisotropy, continued from the converged state (26 atoms, 5×5×5 k-mesh, 10×10×10 k-mesh for the non-self-consistent bands, spin-polarised): 4.0 min on 4 vCPUs (Intel Xeon).", "Together these used 20 vCPU-minutes."]}}